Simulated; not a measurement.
{"formula": "Sr2LaF8", "space_group": "Immm", "property": "Bader charges", "method": {"name": "r²SCAN, with Bader's analysis of the density", "program": "our DFT code", "known_error": "In our tests on over 100 crystals, our DFT code's and VASP's mean charges of an element differed by 0.01 e in the median, and by about 0.3 e at most, in perchlorates, where our DFT code's match a calculation with all the electrons."}, "notes": ["Sites are numbered by element in the order of the structure's list, and are given only where an element's atoms differ by 0.05 e or more.", "A Bader charge is not an oxidation state: in a salt it's usually smaller, and in an alloy it also counts how the atoms share the space.", "Our own script averages the atoms' charges, and gives any maximum of the density on a bond between two like atoms of a non-metal or metalloid to those atoms.", "The remaining notes are on the crystal's structure and ground state.", "Where the moments lie on non-metals, the gap in r²SCAN can be far narrower than a hybrid functional's.", "r²SCAN can choose the wrong magnetic order, or give one to a crystal that really has none."], "caution": "The crystal's structure or ground state is in some doubt; see the notes after the results.", "structure": {"cell": {"a": 4.076, "b": 6.133, "c": 12.227}, "sites": [["Sr", "4i", 0, 0, 0.3119], ["La", "2a", 0, 0, 0], ["F", "4h", 0, 0.164, 0.5], ["F", "4j", 0.5, 0, 0.1148], ["F", "8l", 0, 0.2655, 0.1575]], "relaxed_in": "r²SCAN", "starting_structure": "a calculated one from the Alexandria database"}, "values": {"mean_charges_e": {"Sr": 1.73, "La": 2.4, "F": -0.73}, "charges_of_unlike_sites_e": {"F1": -0.5, "F2": -0.76, "F3": -0.84}, "mean_basin_volumes_Å3": {"Sr": 15.7, "La": 17.2, "F": 13.0}}, "ground_state": {"method": "r²SCAN", "program": "our DFT code", "energy_above_hull_meV_per_atom": 57, "magnetic_order": "ferromagnetic", "kind_of_order_is_decided_in_this_method": false}, "notes_on_the_results": {"notes": ["The remaining notes are on the crystal's structure and ground state.", "The magnetic order is undecided, since the lowest states are too close to rank with confidence."]}, "run_times": {"this_property": ["Our DFT code, r²SCAN single point with Bader charges (11 atoms, 240 k-points, spin-polarised): 39 s on 4 vCPUs (AMD EPYC)."]}}